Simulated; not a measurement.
{"reaction": "[Sn(C₂H₄NO₂)(H₂O)₂]⁺ ⇌ [Sn(C₂H₄NO₂)(OH)(H₂O)] + H⁺", "what": "Loss of a proton from Sn(II) with 1 × glycinate, at a net charge of +1", "ligand": {"name": "glycinate", "as_a_neutral_molecule": "C₂H₅NO₂", "SMILES_without_its_movable_protons,_and_with_its_donors_numbered": "[NH2:1]CC([O-:2])=[O:3]"}, "about": "An equilibrium in water at 25 °C and infinite dilution, of the sort that decides what wet etches, cleans and polishes dissolve and keep in solution. A complex here has one central atom, and is given in its lowest form found, with whatever number of bound waters that has. Ions and ligands are crossed to fill series, so many of these species would really precipitate, polymerise or react further, or form too slowly to be seen, and none of that is considered.", "series": ["Loss of a proton from M(II) with 1 × glycinate, at a net charge of +1", "Loss of a proton from Sn(II) with 1 × L, at a net charge of +1", "Loss of a proton from Sn(II) with n × glycinate, at a net charge of +2 − n", "Loss of a proton from Sn(II) with 1 × glycinate, at a net charge of q"], "method": {"solvent": "There are two models of the water, both inside a continuum. The fuller one gives each solute 12 explicit outer waters, beyond any that are bound to its centre. The other has no outer waters. The continuum has no hydrogen bonds, and hydrates small or highly charged ions too weakly, so without outer waters a reaction that neutralises charge is often too favourable by many powers of ten.", "structures": "The learned potential OrbMol-v2, with a cheap continuum and corrections from DFT, searched the number of bound waters, the donors, the protons' places, the shape and the conformation. The lowest forms were then relaxed in B3LYP-D4 by PySCF, in C-PCM water with SMD's radii, with def2-SVP on H to F, def2-TZVP on heavier atoms (less the main groups' f functions), and diffuse functions on N, chalcogens and halogens. They were ranked by their free energy in ωB97M-V, the main method, less 8 kJ/mol for each bound water, which is our estimate of its gain from outer waters. The lowest was given outer waters, as were any close second and any likely form with one or two more bound waters, which may last only among outer ones. The lowest of those was then taken, by that method and the potential's vibrations, or by DFT's own where those were in doubt. It's used in every method. The model with no outer waters uses the form from which that cluster was begun, which needn't be its own lowest. Except under its clusters, a species is described below as it is with no outer waters.", "outer_waters": "The learned potential searched about 250 arrangements of the outer waters on that form, and B3LYP-D4 relaxed the whole of the likeliest cluster in which the solute keeps its protons and ligands. Its vibrations are from one-sided differences of DFT's forces, less the potential's estimate of their anharmonic error. A solute X has the chemical potential of X(H₂O)₁₂, less that of (H₂O)₁₂ at a twelfth of the liquid's concentration. One minimum so stands for the liquid's many arrangements. Bound waters may come off as it relaxes, which leaves more than 12 outer ones, and those further ones are subtracted at water's own chemical potential. The solute's conformation isn't searched again among the waters, so it may keep an inner hydrogen bond that they would really open. A free ligand, or an ion with only water's ligands, usually has the mean of two or three independent searches. Any CCSD(T) value with outer waters is ωB97M-V's, plus what CCSD(T) changes in the reaction without them, in which each proton is for this counted as H₃O⁺ less H₂O. There is none if a species has another form among the waters.", "free_energies": "All methods share the terms for nuclear motion: a rigid rotor with B3LYP-D4's unscaled harmonic vibrations, from differences of its forces, with Grimme's free-rotor entropy for modes under about 100 cm⁻¹. Small imaginary wavenumbers, which waters' nearly free turns often give, count as real. The terms include the spin's multiplicity and the symmetry number, which for a complex and its clusters is that of its donors on the nearest ideal polyhedron, halved if it's chiral and its ligand isn't. A linear complex has the whole molecule's, if that is larger. Other forms, conformers and orbital degeneracy aren't counted. Solutes are at 1 mol/L, and water is the pure liquid.", "energies": "Final energies are single points by PySCF, in the def2-TZVPD basis with density fitting, in SMD's continuum of water at 25 °C, with SMD18's radii for Br and I and at least 2 Å for each metal. Elements past Kr have def2's scalar-relativistic core potentials, and there is no other relativity, no spin–orbit coupling and no counterpoise correction. The second continuum is C-PCM, with 1.2 times the van der Waals radii (1.32 Å for H, and at least 2.4 Å for metals) and no surface tensions. The values in a vacuum are on the same structures. There most ions with two or more negative charges don't bind their last electrons, which only the basis holds in. CCSD(T) is a composite estimate of its basis limit in a vacuum, with ωB97M-V's solvation energy added: Hartree–Fock in quadruple zeta, MP2's correlation extrapolated from triple and quadruple zeta (both by PySCF), and Psi4's DLPNO-CCSD(T) less its local MP2 in triple zeta, with its normal cut-offs, but for a tight one on pairs and looser ones on triples. The bases are jun-cc-pV(n+d)Z for H, B to F and Al to Cl, cc-pwCVnZ for the d block, and aug-cc-pwCVnZ less its highest diffuse shell for the heavier p block, with core potentials from Cu on. The d block's outer cores and the heavier p block's d shells are correlated, and other cores are frozen. On 14 small reactions of ours, the local approximation was 0.014 eV (0.6% of their mean size) from canonical CCSD(T) on average, and at most 0.04 eV (3%), and bound every complex a little too weakly.", "water": "With outer waters, a water molecule's chemical potential is the step from (H₂O)₁₂ to (H₂O)₁₃, by the means of about 16 searches of each. Without them, it's that of one molecule in the continuum, at 55.34 mol/L.", "protons": "With outer waters, the proton's chemical potential is calculated, as the step from (H₂O)₁₂ to H⁺(H₂O)₁₂. Without them it isn't calculated: its hydration free energy is −1112.5 kJ/mol, which Tissandier and colleagues derived from measurements (as given by Kelly, Cramer and Truhlar, J. Phys. Chem. B 111, 408).", "properties": "Charges, spins and Wiberg's bond orders are of ωB97M-V's orbitals in SMD, in intrinsic atomic orbitals that are built on the free atoms' Hartree–Fock orbitals. The frontier levels are that calculation's too, where the lowest empty one is often a diffuse state, and the dipole is about the centre of mass.", "tests": "Of 464 species that were searched again with twice the starts, 13 came out over 14 kJ/mol lower with outer waters, which is 2.5 powers of ten in a constant, and 13 as much higher. The largest fall was 25 kJ/mol. Of 925 searches of outer waters on ions that had several, 1 ended over 25 kJ/mol above their middle one, or the lower of two. Such a stray is left out, but wouldn't be noticed in a complex with a ligand, which nearly always has only one. In 189 reactions with no outer waters, ωB97M-V/def2-QZVPPD was 2.9 kJ/mol from the main method on average (4.2% of their free energies' mean size). In 189 reactions with no outer waters, ωB97M-V by Psi4 was 0.9 kJ/mol from the main method on average (1.3% of their free energies' mean size).", "runs": "The runs below include those on rival forms, whose warnings needn't apply to the forms that are used."}, "results": [{"model": "with 12 outer waters", "equation": "[Sn(C₂H₄NO₂)(H₂O)₂]⁺ ⇌ [Sn(C₂H₄NO₂)(OH)(H₂O)] + H⁺", "known_error": "Against 183 pKa values of complexes and oxoacids that were measured, or follow from measured constants, ωB97M-V's values with 12 outer waters were 1.6 powers of ten off on average (26% of their mean size), with a mean error of −0.3. The other methods' average misses were: PBE0-D3(BJ) 2.2, r²SCAN-D4 2.6, CCSD(T) 2.1 (on 81). Between like-charged cases that differ only in the ion or the ligand, the 1548 changes were off by 55% of their measured mean size, and 90% of the 1221 of a power of ten or more had the right sign. Within one oxidation state, the 563 changes were off by 80% of their measured mean size, and 85% of the 362 of a power of ten or more had the right sign. The check of ωB97M-V, whose marks were 2 powers of ten, 50% and 85%, was missed. For the 50 with this case's charges, the mean error was −0.1, with a standard deviation of 2.5. For the 5 with this ion, the mean error was −0.6, with a standard deviation of 1.8. Too few have this ligand to give an error for those.", "scatter": "Independent searches of one solute's outer waters scatter by about 6 kJ/mol, which here is a standard deviation of about 1.4 in the value.", "pKa": {"ωB97M-V": 3.1, "PBE0-D3(BJ)": 1.7, "r²SCAN-D4": 1.2, "CCSD(T)": 3.1}, "agreement": "The 4 methods agree in sign, and span 1.9, or 61% of ωB97M-V's value. They share the structures and the model of the water, whose errors aren't in that spread."}, {"model": "with no outer waters", "equation": "[Sn(C₂H₄NO₂)(H₂O)₂]⁺ ⇌ [Sn(C₂H₄NO₂)(OH)(H₂O)] + H⁺", "known_error": "Against 184 pKa values of complexes and oxoacids that were measured, or follow from measured constants, ωB97M-V's values with no outer waters were 3.7 powers of ten off on average (61% of their mean size), with a mean error of −1.6. The other methods' average misses were: PBE0-D3(BJ) 3.7, r²SCAN-D4 3.6, LC-ωPBE-D3(BJ) 3.8, CCSD(T) 4.3 (on 98). Between like-charged cases that differ only in the ion or the ligand, the 1583 changes were off by 91% of their measured mean size, and 87% of the 1256 of a power of ten or more had the right sign. Within one oxidation state, the 564 changes were off by 118% of their measured mean size, and 85% of the 363 of a power of ten or more had the right sign. The check of ωB97M-V, whose marks were 2 powers of ten, 50% and 85%, was missed. For the 50 with this case's charges, the mean error was −2.6, with a standard deviation of 3.1. For the 5 with this ion, the mean error was −3.4, with a standard deviation of 1.6. Too few have this ligand to give an error for those.", "pKa": {"ωB97M-V": 0.9, "PBE0-D3(BJ)": 3.6, "r²SCAN-D4": 2.0, "LC-ωPBE-D3(BJ)": 3.3, "CCSD(T)": 2.5}, "agreement": "The 5 methods agree in sign, and span 2.7. They share the structures and the model of the water, whose errors aren't in that spread.", "in_another_continuum": {"ωB97M-V in C-PCM": -1.9}}], "free_energy's_parts_kJ_per_mol": {"ωB97M-V energy in a vacuum": 937.7, "ωB97M-V SMD solvation": 232.0, "the protons' cited hydration": -1112.5, "B3LYP-D4 nuclear motion, with spin and symmetry": -51.9, "total with no outer waters": 5.3, "ωB97M-V change to the model with outer waters": 12.7, "total with 12 outer waters": 18.0}, "species": [{"species": "[Sn(C₂H₄NO₂)(H₂O)₂]⁺", "spin": "singlet", "coordination_number": 4, "shape": "distorted seesaw", "bonds_to_the_centre": [{"donor": "carboxyl O of C₂H₄NO₂", "B3LYP-D4_lengths_Å": [2.23], "ωB97M-V_bond_orders": [0.41]}, {"donor": "amine N of C₂H₄NO₂", "B3LYP-D4_lengths_Å": [2.331], "ωB97M-V_bond_orders": [0.44]}, {"donor": "H₂O", "B3LYP-D4_lengths_Å": [2.334, 2.614], "ωB97M-V_bond_orders": [0.33, 0.19]}], "ωB97M-V_charges_e": {"Sn": 1.18, "C₂H₄NO₂": -0.47, "H₂O, on average": 0.14}, "most_positive_proton": {"on": "O", "ωB97M-V_charge_e": 0.442, "B3LYP-D4_bond_length_Å": 0.973}, "ωB97M-V_levels_eV": {"highest filled": -9.825, "lowest empty": 0.443}, "ωB97M-V_dipole_D": 15.45, "ωB97M-V_SMD_solvation_energy_kJ_per_mol": -386.2, "CCSD_T1_diagnostic": 0.0149, "B3LYP-D4_zero_point_energy_kJ_per_mol": 310.2, "symmetry_number": 0.5, "searched": {"relaxations by the learned potential": 176, "constitutions ranked by DFT": 32, "forms that DFT began to relax": 9}, "other_forms": [{"form": "[Sn(C₂H₅NO₂)(OH)(H₂O)]⁺", "spin": "singlet", "shape": "trigonal pyramidal", "donors": {"carboxyl O of C₂H₅NO₂": 1, "H₂O": 1, "OH": 1}, "the_ligands'_movable_protons_are_on": {"amine N": 1}, "free_energy_above_it_with_no_outer_waters_kJ_per_mol": {"ωB97M-V": 1.3, "PBE0-D3(BJ)": 0.7, "r²SCAN-D4": -6.0, "LC-ωPBE-D3(BJ)": 1.1}}, {"form": "[Sn(C₂H₅NO₂)(OH)(H₂O)₂]⁺", "spin": "singlet", "shape": "seesaw", "donors": {"carboxyl O of C₂H₅NO₂": 1, "H₂O": 2, "OH": 1}, "the_ligands'_movable_protons_are_on": {"amine N": 1}, "free_energy_above_it_with_no_outer_waters_kJ_per_mol": {"ωB97M-V": 12.3, "PBE0-D3(BJ)": 12.2, "r²SCAN-D4": 4.1, "LC-ωPBE-D3(BJ)": 16.6}}], "B3LYP-D4_harmonic_wavenumbers_cm⁻¹": "52 65 78 97 111 125 139 160 183 218 254 261 370 410 478 487 508 574 609 643 718 906 945 1071 1090 1159 1314 1339 1371 1423 1573 1574 1577 1650 3080 3143 3470 3539 3721 3748 3801 3828", "B3LYP-D4_atoms_Å": "Sn 0.000 0.000 0.000; N -0.371 -0.411 2.265; C -1.701 -0.995 2.511; C -2.281 -1.680 1.271; O -1.732 -1.399 0.136; O -3.256 -2.429 1.398; H 0.368 -1.060 2.554; H -0.234 0.442 2.814; H -1.677 -1.715 3.340; H -2.402 -0.191 2.782; O 2.373 0.367 1.032; O 1.082 -2.067 0.062; H 0.553 -2.795 -0.310; H 2.587 -0.097 1.859; H 2.533 1.306 1.223; H 1.945 -2.101 -0.387", "forms_compared_with_outer_waters": {"about": "Each is from its own search, and as DFT left it. Their free energies are by ωB97M-V and the learned potential's vibrations, and are unsure by about 10 kJ/mol. ", "forms": [{"form": "[Sn(C₂H₄NO₂)(H₂O)₂]⁺", "spin": "singlet", "shape": "seesaw", "donors": {"amine N of C₂H₄NO₂": 1, "carboxyl O of C₂H₄NO₂": 1, "H₂O": 2}, "free_energy_kJ_per_mol": 0}, {"form": "[Sn(C₂H₄NO₂)(H₂O)₃]⁺", "spin": "singlet", "shape": "square pyramidal", "donors": {"amine N of C₂H₄NO₂": 1, "carboxyl O of C₂H₄NO₂": 1, "H₂O": 3}, "free_energy_kJ_per_mol": 2}, {"form": "[Sn(C₂H₅NO₂)(OH)(H₂O)]⁺", "spin": "singlet", "shape": "trigonal pyramidal", "donors": {"carboxyl O of C₂H₅NO₂": 1, "H₂O": 1, "OH": 1}, "the_ligands'_movable_protons_are_on": {"amine N": 1}, "free_energy_kJ_per_mol": 9}, {"form": "[Sn(C₂H₅NO₂)(OH)(H₂O)₂]⁺", "spin": "singlet", "shape": "seesaw", "donors": {"carboxyl O of C₂H₅NO₂": 1, "H₂O": 2, "OH": 1}, "the_ligands'_movable_protons_are_on": {"amine N": 1}, "free_energy_kJ_per_mol": 18}]}, "its_clusters_with_outer_waters": [{"hydrogen_bonds_given_to_the_outer_waters": 6, "hydrogen_bonds_taken_from_them": 3, "ωB97M-V_charge_on_them_e": 0.24, "B3LYP-D4_bonds_to_the_centre_Å": {"amine N of C₂H₄NO₂": [2.3], "carboxyl O of C₂H₄NO₂": [2.341], "H₂O": [2.227, 2.461]}, "ωB97M-V_chemical_potential_less_that_with_no_outer_waters_kJ_per_mol": -9.0}], "the_first_cluster's_B3LYP-D4_atoms_Å": "Sn 0.000 0.000 0.000; N -0.913 0.685 1.997; C -2.357 0.924 1.898; C -3.025 -0.031 0.914; O -2.262 -0.603 0.053; O -4.257 -0.191 0.973; H -0.746 -0.064 2.690; H -0.430 1.543 2.306; H -2.854 0.832 2.875; H -2.536 1.946 1.527; O 1.962 0.052 1.486; O 0.194 -2.097 0.724; H -0.387 -2.823 0.354; H 1.944 -0.551 2.274; H 2.253 0.944 1.811; H 1.080 -2.513 0.901; O -1.311 -4.113 -0.089; H -0.864 -4.804 -0.601; H -2.022 -3.738 -0.671; O -0.939 -1.612 3.866; H 0.014 -1.812 3.761; H -1.423 -2.297 3.351; O 3.899 -0.230 -0.439; H 3.421 -0.282 -1.282; H 3.191 -0.207 0.252; O 4.625 2.421 0.051; H 4.425 1.498 -0.232; H 4.379 2.979 -0.703; O -3.258 -2.738 -1.322; H -2.946 -1.879 -0.940; H -3.320 -2.605 -2.280; O -2.420 -3.572 2.489; H -3.291 -3.313 2.110; H -1.931 -3.894 1.706; O 0.296 3.334 2.405; H 0.199 3.785 3.257; H 1.257 3.134 2.332; O 1.856 -1.787 3.487; H 2.163 -2.508 2.886; H 2.483 -1.765 4.226; O 2.920 2.494 2.160; H 3.457 2.521 2.967; H 3.561 2.575 1.404; O 4.735 -2.793 0.118; H 5.511 -2.760 0.698; H 4.542 -1.852 -0.112; O -4.795 -2.914 1.117; H -4.730 -1.933 1.099; H -4.463 -3.154 0.231; O 2.443 -3.410 1.399; H 2.316 -4.371 1.383; H 3.311 -3.233 0.944"}, {"species": "[Sn(C₂H₄NO₂)(OH)(H₂O)]", "spin": "singlet", "coordination_number": 4, "shape": "distorted seesaw", "bonds_to_the_centre": [{"donor": "carboxyl O of C₂H₄NO₂", "B3LYP-D4_lengths_Å": [2.275], "ωB97M-V_bond_orders": [0.37]}, {"donor": "amine N of C₂H₄NO₂", "B3LYP-D4_lengths_Å": [2.355], "ωB97M-V_bond_orders": [0.4]}, {"donor": "OH", "B3LYP-D4_lengths_Å": [2.09], "ωB97M-V_bond_orders": [0.64]}, {"donor": "H₂O", "B3LYP-D4_lengths_Å": [2.758], "ωB97M-V_bond_orders": [0.14]}], "ωB97M-V_charges_e": {"Sn": 1.06, "C₂H₄NO₂": -0.52, "OH": -0.62, "H₂O": 0.08}, "most_positive_proton": {"on": "O", "ωB97M-V_charge_e": 0.42, "B3LYP-D4_bond_length_Å": 0.971}, "ωB97M-V_levels_eV": {"highest filled": -9.016, "lowest empty": 0.755}, "ωB97M-V_dipole_D": 15.64, "ωB97M-V_SMD_solvation_energy_kJ_per_mol": -154.2, "CCSD_T1_diagnostic": 0.016, "B3LYP-D4_zero_point_energy_kJ_per_mol": 276.3, "symmetry_number": 0.5, "searched": {"relaxations by the learned potential": 176, "constitutions ranked by DFT": 26, "forms that DFT began to relax": 9}, "other_forms": [{"form": "[Sn(C₂H₄NO₂)(OH)]", "spin": "singlet", "shape": "trigonal pyramidal", "donors": {"amine N of C₂H₄NO₂": 1, "carboxyl O of C₂H₄NO₂": 1, "OH": 1}, "free_energy_above_it_with_no_outer_waters_kJ_per_mol": {"ωB97M-V": -6.6, "PBE0-D3(BJ)": -8.2, "r²SCAN-D4": -4.7, "LC-ωPBE-D3(BJ)": -10.1}}], "B3LYP-D4_harmonic_wavenumbers_cm⁻¹": "47 53 79 85 107 121 139 168 196 217 252 305 344 396 458 503 577 606 716 777 906 944 1074 1079 1162 1311 1348 1384 1429 1573 1583 1632 3078 3137 3479 3551 3756 3794 3836", "B3LYP-D4_atoms_Å": "Sn 0.000 0.000 0.000; N 2.203 0.424 -0.716; C 2.958 1.189 0.289; C 2.446 0.948 1.712; O 1.278 0.424 1.834; O 3.158 1.292 2.668; H 2.188 0.913 -1.615; H 2.647 -0.483 -0.887; H 2.834 2.264 0.088; H 4.033 0.964 0.252; O -0.311 2.066 -0.050; O -0.110 0.234 -2.746; H -1.137 2.276 -0.512; H -0.990 -0.038 -3.054; H -0.052 1.175 -2.979", "forms_compared_with_outer_waters": {"about": "Each is from its own search, and as DFT left it. Their free energies are by ωB97M-V and the learned potential's vibrations, and are unsure by about 10 kJ/mol. ", "forms": [{"form": "[Sn(C₂H₄NO₂)(OH)(H₂O)]", "spin": "singlet", "shape": "seesaw", "donors": {"amine N of C₂H₄NO₂": 1, "carboxyl O of C₂H₄NO₂": 1, "OH": 1, "H₂O": 1}, "free_energy_kJ_per_mol": 0}, {"form": "[Sn(C₂H₄NO₂)(OH)]", "spin": "singlet", "shape": "trigonal pyramidal", "donors": {"amine N of C₂H₄NO₂": 1, "carboxyl O of C₂H₄NO₂": 1, "OH": 1}, "free_energy_kJ_per_mol": 12}]}, "its_clusters_with_outer_waters": [{"hydrogen_bonds_given_to_the_outer_waters": 4, "hydrogen_bonds_taken_from_them": 5, "ωB97M-V_charge_on_them_e": -0.12, "B3LYP-D4_bonds_to_the_centre_Å": {"amine N of C₂H₄NO₂": [2.312], "carboxyl O of C₂H₄NO₂": [2.365], "OH": [2.128], "H₂O": [2.498]}, "ωB97M-V_chemical_potential_less_that_with_no_outer_waters_kJ_per_mol": -3.4}], "the_first_cluster's_B3LYP-D4_atoms_Å": "Sn 0.000 0.000 0.000; N 1.506 1.626 -0.659; C 2.484 1.957 0.389; C 1.896 1.830 1.792; O 0.932 0.999 1.931; O 2.388 2.499 2.722; H 1.001 2.486 -0.915; H 2.007 1.303 -1.502; H 2.888 2.970 0.255; H 3.326 1.249 0.335; O -1.497 1.493 0.248; O -0.480 0.221 -2.441; H -2.225 1.114 0.765; H -1.417 -0.026 -2.665; H -0.246 1.029 -2.974; O -0.880 1.036 3.983; H -1.743 0.979 3.546; H -0.222 0.964 3.250; O 0.119 3.671 3.922; H -0.362 2.838 4.122; H 0.999 3.343 3.636; O -1.178 4.386 -2.948; H -1.616 5.078 -3.466; H -1.891 3.933 -2.418; O -3.252 5.047 0.568; H -2.420 4.697 0.978; H -3.944 4.902 1.230; O 1.427 -1.517 -3.367; H 1.521 -2.244 -2.732; H 0.669 -0.978 -3.030; O 3.227 0.508 -2.811; H 3.261 1.071 -3.599; H 2.646 -0.248 -3.067; O -2.917 3.093 -1.369; H -3.187 3.787 -0.722; H -2.352 2.468 -0.832; O -3.004 -0.564 -2.960; H -3.121 -0.885 -3.867; H -3.668 0.166 -2.854; O 0.304 2.334 -3.910; H 0.136 2.181 -4.851; H -0.244 3.122 -3.669; O 0.688 4.527 -0.854; H 0.040 4.602 -1.585; H 0.144 4.384 -0.045; O -4.728 1.518 -2.604; H -4.136 2.143 -2.108; H -5.447 1.307 -1.990; O -0.912 3.901 1.328; H -1.080 2.966 1.031; H -0.558 3.849 2.246"}], "run_times": ["a search by a learned potential (OrbMol-v2, with a cheap continuum), with single points and forces by B3LYP-D4 in C-PCM water in PySCF, 2 runs (21 to 22 atoms): 316 to 754 s each on 8 vCPUs (AMD EPYC).", "relaxation of the likeliest forms by B3LYP-D4 in C-PCM water, in PySCF, 2 runs (18 to 19 atoms): 429 to 510 s each on 8 vCPUs (Intel Xeon).", "a search by a learned potential (OrbMol-v2, with a cheap continuum), with single points by B3LYP-D4 in C-PCM water in PySCF (3 atoms): 18 s on 8 vCPUs (AMD EPYC).", "relaxation of the likeliest forms by B3LYP-D4 in C-PCM water, in PySCF (3 atoms): 17 s on 4 vCPUs (AMD EPYC).", "vibrations by B3LYP-D4 in C-PCM water, in PySCF, 2 runs (3 to 12 atoms): 5 to 338 s each on 4 vCPUs (AMD EPYC).", "def2-TZVPD single points in PySCF, in four functionals in SMD water, and in ωB97M-V also in C-PCM and a vacuum, 9 runs (3 to 19 atoms): 11 to 387 s each on 4 vCPUs (AMD EPYC, Intel Xeon).", "vibrations by B3LYP-D4 in C-PCM water, in PySCF, 4 runs (15 to 19 atoms): 167 to 318 s each on 16 vCPUs (AMD EPYC, Intel Xeon).", "a search for forms with more bound waters by a learned potential (OrbMol-v2, with a cheap continuum), with single points by B3LYP-D4 in C-PCM water in PySCF, 2 runs (18 to 19 atoms): 47 to 71 s each on 8 vCPUs (AMD EPYC).", "a search of outer waters by a learned potential (OrbMol-v2, with a cheap continuum), 7 runs (48 to 55 atoms): 601 to 1,054 s each on 32 vCPUs (AMD EPYC, Intel Xeon).", "relaxation with outer waters by B3LYP-D4 in C-PCM water, in PySCF, 7 runs (48 to 55 atoms): 666 to 1,328 s each on 16 vCPUs (AMD EPYC).", "def2-TZVPD single points in PySCF, in three functionals in SMD water, 5 runs (48 to 54 atoms): 735 to 1,131 s each on 16 vCPUs (AMD EPYC, Intel Xeon).", "def2-TZVPD single points in PySCF, in three functionals in SMD water, 2 runs (55 atoms): 667 to 740 s each on 32 vCPUs (AMD EPYC).", "vibrations with outer waters by B3LYP-D4 in C-PCM water, in PySCF, 4 runs (51 to 52 atoms): 1,445 to 1,750 s each on 32 vCPUs (AMD EPYC, Intel Xeon)."]}